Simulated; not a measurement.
{"material": "amorphous Nd₀.₇Al₀.₃O₁.₀₉N₀.₂₇ on InGaSb₂", "family": "amorphous insulators on silicon, germanium and other cubic channels", "design": {"channel": "InGaSb2", "host": "Nd", "guest": "Al", "share": 0.3, "nitrogen": 0.2}, "what": "one periodic stack of amorphous Nd₀.₇Al₀.₃O₁.₀₉N₀.₂₇ and InGaSb₂(001), with two interfaces", "formula": "Al21Ga24In24Nd49N22O84Sb40", "method": "A stack is periodic, with two abrupt interfaces on InGaSb₂(001), and has no native oxide, interlayer, hydrogen or fixed charge. Both of the channel's faces end in Ga and In. The insulator has just enough extra anions to take the electrons of the faces' cut bonds. The channel is an unstrained, ordered cell of eight atoms, and not a random alloy. The insulator was melted and quenched between the faces by the learned potential PET-MAD, with every mass set to 25 u, under restraints that keep the channel whole, its back bonds free of anions, the anions apart and the film unpolarised. Then r²SCAN relaxed it for up to about eight steps at one k-point, with the channel's inner planes held, and lined up the two sides by the potentials at their atoms. The insulator's edges are medians over 6 cells of the glass alone, which PET-MAD quenched and r²SCAN relaxed. They are from PBE0 with 1/ε∞ of exact exchange, in one snapshot of PET-MAD's zero-point and 300 K vibrations. The channel's edges are HSE06's at r²SCAN's lattice, with the valence edge raised as spin–orbit coupling raises r²SCAN's. The code is our DFT code, but for the channel's lattice and spin–orbit shift and the glass's ε∞, which are VASP's.", "check_against_measurements": {"summary": "This method failed its check, against internal photoemission from one group on 12 channels and photoemission from seven groups on silicon. Between channels, a change in the insulator's conduction edge over the channel's valence edge was 0.68 eV off (root mean square), where 0.5 was allowed and predicting no change gives 0.70. A change of insulator was 0.69 eV off for electrons, against 0.64, and 0.87 for holes, against 0.92. Without silica, both were about twice as far off as predicting no change. Against internal photoemission, the conduction edges of insulators other than silica lay 0.5 eV too low on silicon, on average, and 0.5 eV too high on germanium. Barriers for holes were 0.7 eV too high on average, and Al₂O₃'s and HfO₂'s on silicon 0.9 to 2.3 eV too high. Nine of the alloy channels weren't compared, SiGe among them. The channel's gap, which the barrier for electrons subtracts, is unchecked, as are the density, the permittivity and the bonds.", "properties": {}}, "known_limit": "Where our DFT code holds a lanthanide's 4f shell in the core, it uses pslibrary's PAW files with an added f projector. That projector was set by agreement with VASP, so a repeat in VASP isn't wholly independent.", "caveats": ["The potential feels no long-range field, and it sets where the ions near the interface end up, and so the interface's dipole. Melting eight pairs again in r²SCAN moved their mean barriers by up to 0.7 eV, and the standard errors leave that out.", "A stack has a gap if r²SCAN gives it over 0.3 eV at its one k-point. The others are averaged in, and the mean is unsound if they are the majority.", "The learned potential treated Nd as La. DFT has Nd with its 4f shell in the core, so the edges leave out any 4f levels.", "By our own rule, a cell is partly crystallised if its cations' strongest Bragg peak is over half a perfect crystal's. Glassy ones have 0.15 to 0.4 of it, and some lie between.", "The hybrid's gaps of these glasses can miss those of real films by about 2 eV either way. Silica's is 9.9 eV against a measured 8.9 (Afanas'ev and Stesmans, 2000)."], "caution": "Some of these results are doubtful; see the notes after them.", "this_stack": {"electron_barrier_ev": 2.647, "hole_barrier_ev": 1.198, "r2scan_gap_at_one_k_point_ev": 0.811}, "mean_of_all_stacks": {"electron_barrier_ev": 2.361, "hole_barrier_ev": 1.483, "percent_with_a_gap": 70.0}, "partly_crystallised": false, "strongest_bragg_peak_of_the_cations": 0.192, "mean_atom_of_the_channel_faces": {"bonds_to_insulator_anions": 1.812, "bonds_to_insulator_cations": 0.0, "bonds_along_the_face": 0.0, "share_with_under_four_bonds": 0.312}, "largest_force_left_ev_angstrom": 0.111, "quench_ps": 14.1, "structure_from_learned_potential": {"lattice_angstrom": [[12.697, 0.0, 0.0], [0.0, 12.697, 0.0], [0.0, 0.0, 35.501]], "sites_fractional": [["Ga", 0.0595, 0.0424, 0.4411], ["In", 0.2188, 0.2561, 0.4433], ["Ga", 0.9293, 0.4575, 0.4597], ["In", 0.2062, 0.7622, 0.4419], ["Ga", 0.5486, 0.0337, 0.4569], ["In", 0.7338, 0.2592, 0.4527], ["Ga", 0.487, 0.5061, 0.4305], ["In", 0.7634, 0.7562, 0.4548], ["Sb", 0.0848, 0.384, 0.4041], ["Sb", 0.3975, 0.142, 0.41], ["Sb", 0.1141, 0.8945, 0.3916], ["Sb", 0.3632, 0.6457, 0.4001], ["Sb", 0.6183, 0.3755, 0.3978], ["Sb", 0.8886, 0.1398, 0.4065], ["Sb", 0.6217, 0.8792, 0.4093], ["Sb", 0.8789, 0.6184, 0.4089], ["Ga", 1.0, 0.2509, 0.3564], ["In", 0.2706, 0.0195, 0.3579], ["Ga", 0.9925, 0.7432, 0.3579], ["In", 0.2392, 0.4932, 0.3589], ["Ga", 0.4995, 0.2484, 0.3566], ["In", 0.7557, 0.0034, 0.3609], ["Ga", 0.5043, 0.7589, 0.3586], ["In", 0.7559, 0.5061, 0.3573], ["Sb", 0.1164, 0.125, 0.313], ["Sb", 0.3836, 0.375, 0.313], ["Sb", 0.1164, 0.625, 0.313], ["Sb", 0.3836, 0.875, 0.313], ["Sb", 0.6164, 0.125, 0.313], ["Sb", 0.8836, 0.375, 0.313], ["Sb", 0.6164, 0.625, 0.313], ["Sb", 0.8836, 0.875, 0.313], ["Ga", 0.0, 0.0, 0.2682], ["In", 0.25, 0.25, 0.2682], ["Ga", 0.0, 0.5, 0.2682], ["In", 0.25, 0.75, 0.2682], ["Ga", 0.5, 0.0, 0.2682], ["In", 0.75, 0.25, 0.2682], ["Ga", 0.5, 0.5, 0.2682], ["In", 0.75, 0.75, 0.2682], ["Sb", 0.1164, 0.375, 0.2235], ["Sb", 0.3836, 0.125, 0.2235], ["Sb", 0.1164, 0.875, 0.2235], ["Sb", 0.3836, 0.625, 0.2235], ["Sb", 0.6164, 0.375, 0.2235], ["Sb", 0.8836, 0.125, 0.2235], ["Sb", 0.6164, 0.875, 0.2235], ["Sb", 0.8836, 0.625, 0.2235], ["Ga", 0.0, 0.25, 0.1788], ["In", 0.25, 0.0, 0.1788], ["Ga", 0.0, 0.75, 0.1788], ["In", 0.25, 0.5, 0.1788], ["Ga", 0.5, 0.25, 0.1788], ["In", 0.75, 0.0, 0.1788], ["Ga", 0.5, 0.75, 0.1788], ["In", 0.75, 0.5, 0.1788], ["Sb", 0.1164, 0.125, 0.1341], ["Sb", 0.3836, 0.375, 0.1341], ["Sb", 0.1164, 0.625, 0.1341], ["Sb", 0.3836, 0.875, 0.1341], ["Sb", 0.6164, 0.125, 0.1341], ["Sb", 0.8836, 0.375, 0.1341], ["Sb", 0.6164, 0.625, 0.1341], ["Sb", 0.8836, 0.875, 0.1341], ["Ga", 0.0134, 0.9879, 0.0924], ["In", 0.2536, 0.2454, 0.0897], ["Ga", 0.0035, 0.4952, 0.0885], ["In", 0.2569, 0.7384, 0.087], ["Ga", 0.5031, 0.0001, 0.093], ["In", 0.7532, 0.2497, 0.0872], ["Ga", 0.5042, 0.5009, 0.0884], ["In", 0.7528, 0.7462, 0.0893], ["Sb", 0.1202, 0.3612, 0.0416], ["Sb", 0.3934, 0.1192, 0.0465], ["Sb", 0.1075, 0.8597, 0.0447], ["Sb", 0.407, 0.6306, 0.0403], ["Sb", 0.6327, 0.3899, 0.0369], ["Sb", 0.9039, 0.1126, 0.0479], ["Sb", 0.6276, 0.8923, 0.049], ["Sb", 0.8969, 0.6349, 0.0431], ["Ga", 0.0527, 0.1768, 0.0007], ["In", 0.2656, 0.9693, 0.0082], ["Ga", 0.9786, 0.7768, 0.9869], ["In", 0.3001, 0.4591, 0.0074], ["Ga", 0.4706, 0.2838, 0.01], ["In", 0.7847, 0.9811, 0.0013], ["Ga", 0.5013, 0.8269, 0.9967], ["In", 0.7599, 0.5466, 0.9905], ["Nd", 0.4188, 0.2236, 0.6652], ["O", 0.7157, 0.8798, 0.8261], ["O", 0.5345, 0.3124, 0.6241], ["O", 0.1665, 0.0959, 0.9849], ["Nd", 0.5999, 0.7656, 0.7839], ["O", 0.1951, 0.5266, 0.6021], ["N", 0.6176, 0.5941, 0.7564], ["O", 0.3794, 0.0867, 0.707], ["Nd", 0.5352, 0.4967, 0.7132], ["Al", 0.9621, 0.5399, 0.5724], ["Al", 0.273, 0.1625, 0.5796], ["O", 0.4689, 0.1545, 0.789], ["Nd", 0.1267, 0.6739, 0.8793], ["O", 0.1687, 0.0888, 0.558], ["Nd", 0.1226, 0.4038, 0.8519], ["O", 0.2672, 0.8981, 0.5723], ["N", 0.0782, 0.7094, 0.9562], ["Nd", 0.8185, 0.0158, 0.4936], ["N", 0.1176, 0.7616, 0.4903], ["Al", 0.0806, 0.6293, 0.7021], ["Nd", 0.7006, 0.233, 0.6465], ["O", 0.7354, 0.3755, 0.7607], ["Al", 0.741, 0.7954, 0.6302], ["Nd", 0.8641, 0.5052, 0.8919], ["O", 0.4332, 0.641, 0.6898], ["Nd", 0.9244, 0.3741, 0.784], ["Al", 0.1253, 0.6105, 0.7928], ["N", 0.8709, 0.8268, 0.4909], ["O", 0.7808, 0.7852, 0.754], ["Nd", 0.5638, 0.8217, 0.5419], ["N", 0.4779, 0.4914, 0.4809], ["Nd", 0.2063, 0.0646, 0.6997], ["Nd", 0.2986, 0.5469, 0.6553], ["O", 0.0507, 0.6261, 0.5498], ["Nd", 0.7965, 0.6263, 0.7177], ["Nd", 0.5666, 0.1039, 0.5433], ["Al", 0.9731, 0.7262, 0.6355], ["Nd", 0.8259, 0.019, 0.5944], ["O", 0.3775, 0.4689, 0.5487], ["Al", 0.1582, 0.1684, 0.7824], ["O", 0.6669, 0.3081, 0.8339], ["N", 0.7115, 0.2842, 0.9133], ["Nd", 0.2551, 0.2091, 0.9433], ["O", 0.3417, 0.5307, 0.7438], ["Nd", 0.3714, 0.1933, 0.8484], ["Al", 0.4113, 0.7802, 0.8431], ["O", 0.2217, 0.2853, 0.5932], ["O", 0.177, 0.4812, 0.7922], ["Al", 0.5952, 0.3688, 0.5839], ["O", 0.0903, 0.2821, 0.7973], ["O", 0.5158, 0.8359, 0.7265], ["O", 0.9955, 0.8799, 0.5513], ["O", 0.1813, 0.1027, 0.4603], ["O", 0.6046, 0.0244, 0.888], ["O", 0.999, 0.2314, 0.9569], ["O", 0.3711, 0.1021, 0.9147], ["O", 0.8774, 0.8227, 0.6182], ["Nd", 0.1979, 0.9042, 0.808], ["O", 0.9212, 0.3694, 0.8537], ["Nd", 0.4989, 0.7607, 0.65], ["Nd", 0.2936, 0.7045, 0.9495], ["Nd", 0.5874, 0.6524, 0.8903], ["O", 0.5314, 0.8346, 0.8687], ["Al", 0.3773, 0.5606, 0.5087], ["Nd", 0.1843, 0.4165, 0.5469], ["O", 0.7342, 0.6442, 0.944], ["O", 0.7297, 0.1063, 0.9679], ["O", 0.0867, 0.0891, 0.7499], ["Nd", 0.6637, 0.2049, 0.7705], ["N", 0.7223, 0.4538, 0.6811], ["O", 0.3143, 0.8626, 0.6476], ["Al", 0.3538, 0.9501, 0.6096], ["N", 0.4874, 0.661, 0.8284], ["O", 0.1087, 0.7682, 0.6199], ["Nd", 0.8946, 0.7052, 0.8151], ["Nd", 0.8268, 0.2085, 0.8584], ["N", 0.3951, 0.649, 0.6101], ["N", 0.378, 0.3343, 0.9747], ["O", 0.6645, 0.1006, 0.5987], ["O", 0.2533, 0.2977, 0.8875], ["Al", 0.4005, 0.2573, 0.7656], ["O", 0.0019, 0.4061, 0.5769], ["N", 0.3071, 0.8076, 0.8808], ["O", 0.5681, 0.0995, 0.665], ["O", 0.2245, 0.0893, 0.8169], ["O", 0.8324, 0.5409, 0.5513], ["O", 0.4385, 0.6643, 0.5341], ["O", 0.7532, 0.2243, 0.7086], ["N", 0.034, 0.5947, 0.8323], ["Nd", 0.7135, 0.9132, 0.7106], ["Al", 0.5886, 0.0116, 0.6275], ["O", 0.6849, 0.698, 0.5059], ["Nd", 0.2397, 0.698, 0.5726], ["Nd", 0.0196, 0.856, 0.7278], ["Nd", 0.9164, 0.9086, 0.9035], ["O", 0.1211, 0.5015, 0.6892], ["Al", 0.7833, 0.3629, 0.7138], ["O", 0.6954, 0.9255, 0.6409], ["Al", 0.6544, 0.9049, 0.8691], ["Nd", 0.8469, 0.9863, 0.7959], ["O", 0.4719, 0.3114, 0.728], ["O", 0.736, 0.3541, 0.5951], ["O", 0.2365, 0.6947, 0.8009], ["Al", 0.0104, 0.8584, 0.5005], ["Nd", 0.5845, 0.1514, 0.9304], ["O", 0.9234, 0.3471, 0.7196], ["Nd", 0.6783, 0.4969, 0.8069], ["O", 0.8451, 0.5505, 0.7812], ["O", 0.3778, 0.3412, 0.8055], ["Nd", 0.1009, 0.9609, 0.5933], ["O", 0.739, 0.8398, 0.9022], ["O", 0.0423, 0.5114, 0.906], ["O", 0.481, 0.9717, 0.5003], ["O", 0.8807, 0.9801, 0.7248], ["O", 0.2664, 0.2215, 0.7537], ["Al", 0.6137, 0.3405, 0.8784], ["O", 0.2013, 0.7053, 0.6894], ["O", 0.709, 0.943, 0.5408], ["N", 0.6481, 0.1282, 0.4791], ["N", 0.5907, 0.5123, 0.5763], ["O", 0.4352, 0.6163, 0.9272], ["Al", 0.1009, 0.6221, 0.5032], ["N", 0.8326, 0.1738, 0.7946], ["N", 0.3711, 0.8691, 0.9763], ["O", 0.0092, 0.87, 0.7932], ["O", 0.8783, 0.0322, 0.8625], ["O", 0.2282, 0.8916, 0.7448], ["O", 0.7579, 0.6113, 0.8537], ["O", 0.255, 0.3263, 0.4952], ["Nd", 0.1132, 0.3513, 0.6406], ["Nd", 0.7358, 0.5445, 0.6216], ["Nd", 0.3619, 0.5297, 0.8111], ["O", 0.2386, 0.5856, 0.5104], ["O", 0.1102, 0.9264, 0.6698], ["O", 0.5928, 0.8121, 0.9566], ["O", 0.868, 0.4547, 0.9587], ["Nd", 0.4306, 0.3117, 0.5052], ["O", 0.6483, 0.0138, 0.7578], ["Al", 0.188, 0.8147, 0.6588], ["Nd", 0.6679, 0.5204, 0.5135], ["Nd", 0.2138, 0.3991, 0.736], ["O", 0.0984, 0.2046, 0.6758], ["N", 0.6959, 0.7068, 0.6664], ["Nd", 0.3339, 0.7301, 0.7403], ["O", 0.6855, 0.7492, 0.5873], ["N", 0.8191, 0.3813, 0.4842], ["O", 0.8677, 0.134, 0.6409], ["O", 0.8555, 0.1325, 0.5437], ["Nd", 0.0542, 0.5277, 0.9681], ["Nd", 0.8235, 0.2705, 0.9663], ["Nd", 0.8429, 0.7447, 0.5489], ["O", 0.3975, 0.8633, 0.8016], ["N", 0.3774, 0.1529, 0.5428], ["Nd", 0.2851, 0.0249, 0.5113], ["N", 0.9698, 0.7078, 0.686], ["O", 0.0387, 0.5054, 0.4889], ["Nd", 0.8555, 0.3141, 0.5481], ["Nd", 0.3852, 0.4485, 0.9108], ["O", 0.9786, 0.7798, 0.872], ["O", 0.4934, 0.2762, 0.8898], ["O", 0.2873, 0.3643, 0.6717], ["O", 0.5862, 0.3013, 0.5407], ["Nd", 0.4245, 0.927, 0.9121], ["Al", 0.7293, 0.7843, 0.9482], ["Nd", 0.9355, 0.1556, 0.7062], ["N", 0.494, 0.9343, 0.6004], ["O", 0.2633, 0.5217, 0.8686], ["Nd", 0.4572, 0.9943, 0.7535], ["O", 0.9254, 0.6104, 0.6131], ["O", 0.0131, 0.9905, 0.4858], ["N", 0.8494, 0.8474, 0.9712], ["O", 0.571, 0.4727, 0.8791], ["Al", 0.4595, 0.5697, 0.5742], ["O", 0.2383, 0.524, 0.9569], ["O", 0.0703, 0.6542, 0.7507], ["O", 0.3025, 0.0813, 0.621]]}, "structure_after_r2scan": {"lattice_angstrom": [[12.697, 0.0, 0.0], [0.0, 12.697, 0.0], [0.0, 0.0, 35.501]], "sites_fractional": [["Ga", 0.0591, 0.0342, 0.4427], ["In", 0.2233, 0.2461, 0.4482], ["Ga", 0.9276, 0.4477, 0.4643], ["In", 0.2047, 0.7506, 0.4417], ["Ga", 0.548, 0.0219, 0.4576], ["In", 0.7334, 0.2461, 0.4559], ["Ga", 0.4839, 0.4946, 0.4353], ["In", 0.7535, 0.7454, 0.4554], ["Sb", 0.0898, 0.3734, 0.4063], ["Sb", 0.3985, 0.1377, 0.4106], ["Sb", 0.1158, 0.8893, 0.392], ["Sb", 0.3665, 0.636, 0.4013], ["Sb", 0.6174, 0.3685, 0.4008], ["Sb", 0.8913, 0.1372, 0.4074], ["Sb", 0.6198, 0.8727, 0.4082], ["Sb", 0.8772, 0.6098, 0.4106], ["Ga", 0.9997, 0.2495, 0.3569], ["In", 0.2699, 0.0176, 0.3587], ["Ga", 0.9909, 0.7412, 0.3592], ["In", 0.2367, 0.4896, 0.36], ["Ga", 0.4983, 0.2475, 0.3573], ["In", 0.7559, 0.0019, 0.3623], ["Ga", 0.502, 0.7559, 0.3589], ["In", 0.7522, 0.5018, 0.3586], ["Sb", 0.1164, 0.125, 0.313], ["Sb", 0.3836, 0.375, 0.313], ["Sb", 0.1164, 0.625, 0.313], ["Sb", 0.3836, 0.875, 0.313], ["Sb", 0.6164, 0.125, 0.313], ["Sb", 0.8836, 0.375, 0.313], ["Sb", 0.6164, 0.625, 0.313], ["Sb", 0.8836, 0.875, 0.313], ["Ga", 0.0, 0.0, 0.2682], ["In", 0.25, 0.25, 0.2682], ["Ga", 0.0, 0.5, 0.2682], ["In", 0.25, 0.75, 0.2682], ["Ga", 0.5, 0.0, 0.2682], ["In", 0.75, 0.25, 0.2682], ["Ga", 0.5, 0.5, 0.2682], ["In", 0.75, 0.75, 0.2682], ["Sb", 0.1164, 0.375, 0.2235], ["Sb", 0.3836, 0.125, 0.2235], ["Sb", 0.1164, 0.875, 0.2235], ["Sb", 0.3836, 0.625, 0.2235], ["Sb", 0.6164, 0.375, 0.2235], ["Sb", 0.8836, 0.125, 0.2235], ["Sb", 0.6164, 0.875, 0.2235], ["Sb", 0.8836, 0.625, 0.2235], ["Ga", 0.0, 0.25, 0.1788], ["In", 0.25, 0.0, 0.1788], ["Ga", 0.0, 0.75, 0.1788], ["In", 0.25, 0.5, 0.1788], ["Ga", 0.5, 0.25, 0.1788], ["In", 0.75, 0.0, 0.1788], ["Ga", 0.5, 0.75, 0.1788], ["In", 0.75, 0.5, 0.1788], ["Sb", 0.1164, 0.125, 0.1341], ["Sb", 0.3836, 0.375, 0.1341], ["Sb", 0.1164, 0.625, 0.1341], ["Sb", 0.3836, 0.875, 0.1341], ["Sb", 0.6164, 0.125, 0.1341], ["Sb", 0.8836, 0.375, 0.1341], ["Sb", 0.6164, 0.625, 0.1341], ["Sb", 0.8836, 0.875, 0.1341], ["Ga", 0.0094, 0.9908, 0.0907], ["In", 0.248, 0.2508, 0.0883], ["Ga", 0.0013, 0.4964, 0.0868], ["In", 0.2512, 0.7431, 0.0856], ["Ga", 0.4981, 0.0051, 0.0918], ["In", 0.7518, 0.2522, 0.0857], ["Ga", 0.5011, 0.5052, 0.0874], ["In", 0.7489, 0.7496, 0.0887], ["Sb", 0.1138, 0.364, 0.0384], ["Sb", 0.3843, 0.1206, 0.044], ["Sb", 0.0975, 0.8591, 0.0417], ["Sb", 0.4015, 0.6335, 0.0391], ["Sb", 0.6299, 0.3926, 0.0352], ["Sb", 0.8991, 0.1148, 0.0458], ["Sb", 0.6208, 0.8939, 0.0478], ["Sb", 0.8892, 0.6354, 0.0416], ["Ga", 0.0386, 0.1788, 0.9941], ["In", 0.2536, 0.9718, 0.0042], ["Ga", 0.9555, 0.7772, 0.9821], ["In", 0.2934, 0.4644, 0.0033], ["Ga", 0.4646, 0.2885, 0.008], ["In", 0.7704, 0.9917, 0.9991], ["Ga", 0.4889, 0.8321, 0.9957], ["In", 0.7555, 0.5521, 0.9851], ["Nd", 0.4217, 0.2173, 0.671], ["O", 0.715, 0.8695, 0.8219], ["O", 0.5339, 0.2973, 0.6257], ["O", 0.1566, 0.1029, 0.9786], ["Nd", 0.5944, 0.7559, 0.7805], ["O", 0.1955, 0.5097, 0.6085], ["N", 0.6236, 0.5899, 0.7559], ["O", 0.3731, 0.072, 0.7071], ["Nd", 0.5493, 0.4885, 0.7129], ["Al", 0.9555, 0.5336, 0.5718], ["Al", 0.2667, 0.1499, 0.5804], ["O", 0.4651, 0.1534, 0.7891], ["Nd", 0.1127, 0.6778, 0.8793], ["O", 0.1686, 0.0728, 0.5569], ["Nd", 0.1236, 0.402, 0.852], ["O", 0.2678, 0.8805, 0.5706], ["N", 0.0436, 0.7111, 0.948], ["Nd", 0.8165, 0.0024, 0.4979], ["N", 0.1033, 0.7453, 0.4863], ["Al", 0.0742, 0.621, 0.704], ["Nd", 0.6962, 0.2147, 0.6464], ["O", 0.7296, 0.3699, 0.7579], ["Al", 0.7323, 0.7848, 0.6309], ["Nd", 0.8785, 0.5028, 0.8828], ["O", 0.4354, 0.6267, 0.6955], ["Nd", 0.9168, 0.3523, 0.7821], ["Al", 0.1101, 0.6108, 0.7951], ["N", 0.8627, 0.8176, 0.4893], ["O", 0.7811, 0.7813, 0.7511], ["Nd", 0.5576, 0.8114, 0.5461], ["N", 0.4754, 0.4819, 0.4855], ["Nd", 0.1993, 0.0529, 0.696], ["Nd", 0.2965, 0.5391, 0.665], ["O", 0.0623, 0.605, 0.5527], ["Nd", 0.7948, 0.6207, 0.7183], ["Nd", 0.5634, 0.0944, 0.5434], ["Al", 0.9664, 0.7175, 0.6349], ["Nd", 0.8203, 0.005, 0.597], ["O", 0.3705, 0.4656, 0.5539], ["Al", 0.1588, 0.1664, 0.7775], ["O", 0.6613, 0.3042, 0.829], ["N", 0.702, 0.2847, 0.9072], ["Nd", 0.2679, 0.2038, 0.9411], ["O", 0.3166, 0.5342, 0.7451], ["Nd", 0.3618, 0.1898, 0.8462], ["Al", 0.4012, 0.7825, 0.8406], ["O", 0.2163, 0.2759, 0.5909], ["O", 0.1662, 0.4843, 0.7956], ["Al", 0.5988, 0.3534, 0.5865], ["O", 0.0924, 0.285, 0.7895], ["O", 0.497, 0.8248, 0.7289], ["O", 0.9867, 0.8641, 0.5498], ["O", 0.1838, 0.0897, 0.4619], ["O", 0.6016, 0.021, 0.8821], ["O", 0.9689, 0.225, 0.9528], ["O", 0.3808, 0.0979, 0.9111], ["O", 0.8683, 0.8142, 0.6177], ["Nd", 0.1787, 0.9046, 0.8023], ["O", 0.9238, 0.3558, 0.851], ["Nd", 0.4939, 0.7481, 0.6561], ["Nd", 0.3085, 0.7025, 0.9415], ["Nd", 0.5855, 0.6484, 0.8838], ["O", 0.5279, 0.8295, 0.8645], ["Al", 0.3779, 0.5566, 0.5132], ["Nd", 0.1717, 0.4154, 0.5503], ["O", 0.7041, 0.6542, 0.9439], ["O", 0.7105, 0.1189, 0.9677], ["O", 0.086, 0.0844, 0.7464], ["Nd", 0.6597, 0.2024, 0.7691], ["N", 0.7199, 0.453, 0.6812], ["O", 0.3068, 0.8474, 0.6465], ["Al", 0.3496, 0.9353, 0.6094], ["N", 0.4711, 0.6658, 0.8213], ["O", 0.1045, 0.7541, 0.6199], ["Nd", 0.8851, 0.7076, 0.8126], ["Nd", 0.8179, 0.2048, 0.8561], ["N", 0.3955, 0.6327, 0.6166], ["N", 0.3745, 0.3386, 0.9714], ["O", 0.6594, 0.0859, 0.5982], ["O", 0.2451, 0.2877, 0.886], ["Al", 0.398, 0.2557, 0.765], ["O", 0.9939, 0.3984, 0.576], ["N", 0.3135, 0.7982, 0.884], ["O", 0.5646, 0.0891, 0.6649], ["O", 0.2209, 0.0892, 0.8132], ["O", 0.8304, 0.5448, 0.5486], ["O", 0.4403, 0.6563, 0.5399], ["O", 0.7451, 0.2188, 0.7073], ["N", 0.0168, 0.5921, 0.8349], ["Nd", 0.7118, 0.9113, 0.7105], ["Al", 0.5828, 0.0001, 0.6279], ["O", 0.6751, 0.6888, 0.5062], ["Nd", 0.241, 0.6737, 0.5801], ["Nd", 0.0078, 0.85, 0.7253], ["Nd", 0.9003, 0.9032, 0.901], ["O", 0.1155, 0.4915, 0.6926], ["Al", 0.7806, 0.3555, 0.7118], ["O", 0.6897, 0.9149, 0.6424], ["Al", 0.6501, 0.9006, 0.864], ["Nd", 0.8423, 0.9849, 0.7943], ["O", 0.4797, 0.3036, 0.7281], ["O", 0.7381, 0.3412, 0.5967], ["O", 0.2159, 0.7014, 0.8045], ["Al", 0.0018, 0.8445, 0.499], ["Nd", 0.5802, 0.1492, 0.9232], ["O", 0.9193, 0.3345, 0.7173], ["Nd", 0.6855, 0.4915, 0.8042], ["O", 0.8475, 0.5405, 0.7797], ["O", 0.3656, 0.3394, 0.8038], ["Nd", 0.1032, 0.9372, 0.5901], ["O", 0.7289, 0.8348, 0.8985], ["O", 0.0499, 0.5028, 0.9035], ["O", 0.4831, 0.9594, 0.501], ["O", 0.8739, 0.9778, 0.7228], ["O", 0.2672, 0.2212, 0.7495], ["Al", 0.6049, 0.3404, 0.8724], ["O", 0.1968, 0.6942, 0.6906], ["O", 0.7164, 0.9197, 0.5441], ["N", 0.655, 0.1077, 0.4796], ["N", 0.5898, 0.4964, 0.5779], ["O", 0.4477, 0.6072, 0.9245], ["Al", 0.1032, 0.6121, 0.5052], ["N", 0.8319, 0.1737, 0.792], ["N", 0.3606, 0.8702, 0.9732], ["O", 0.9938, 0.8721, 0.7892], ["O", 0.8642, 0.0297, 0.8604], ["O", 0.2066, 0.8801, 0.7408], ["O", 0.7554, 0.6112, 0.8508], ["O", 0.2456, 0.3206, 0.4994], ["Nd", 0.1257, 0.3443, 0.6432], ["Nd", 0.7314, 0.54, 0.6228], ["Nd", 0.3525, 0.5269, 0.8106], ["O", 0.2405, 0.5818, 0.5137], ["O", 0.1019, 0.9163, 0.6674], ["O", 0.5771, 0.8373, 0.9534], ["O", 0.8616, 0.4653, 0.9513], ["Nd", 0.4162, 0.3159, 0.5195], ["O", 0.639, 0.0111, 0.7559], ["Al", 0.1809, 0.8031, 0.6597], ["Nd", 0.6683, 0.5129, 0.5173], ["Nd", 0.199, 0.3944, 0.7412], ["O", 0.0927, 0.1888, 0.6724], ["N", 0.6859, 0.6951, 0.6666], ["Nd", 0.3253, 0.7262, 0.7436], ["O", 0.6776, 0.734, 0.5886], ["N", 0.8172, 0.3687, 0.4879], ["O", 0.8574, 0.1217, 0.6427], ["O", 0.8548, 0.1179, 0.5467], ["Nd", 0.048, 0.5343, 0.9638], ["Nd", 0.8037, 0.2814, 0.9607], ["Nd", 0.828, 0.7442, 0.5489], ["O", 0.3737, 0.8699, 0.801], ["N", 0.3783, 0.1411, 0.5445], ["Nd", 0.2884, 0.0124, 0.5132], ["N", 0.9645, 0.6984, 0.6854], ["O", 0.0415, 0.4939, 0.4908], ["Nd", 0.8557, 0.297, 0.5511], ["Nd", 0.3871, 0.4442, 0.908], ["O", 0.9814, 0.7949, 0.8649], ["O", 0.4845, 0.2797, 0.8859], ["O", 0.2862, 0.3553, 0.6744], ["O", 0.5854, 0.2822, 0.5435], ["Nd", 0.4321, 0.9225, 0.9112], ["Al", 0.7098, 0.7935, 0.9459], ["Nd", 0.9325, 0.1501, 0.7037], ["N", 0.491, 0.9204, 0.6002], ["O", 0.2651, 0.5151, 0.8682], ["Nd", 0.4524, 0.9914, 0.7552], ["O", 0.9148, 0.6051, 0.6116], ["O", 0.0064, 0.978, 0.4853], ["N", 0.8311, 0.8558, 0.9683], ["O", 0.5608, 0.4726, 0.8697], ["Al", 0.4606, 0.5588, 0.5799], ["O", 0.2331, 0.5337, 0.9542], ["O", 0.0571, 0.6528, 0.7522], ["O", 0.296, 0.0656, 0.6207]]}, "definitions": "The barrier for holes is the channel's valence edge less the insulator's, and that for electrons is the insulator's conduction edge less the channel's. By our own rule, the glass's valence edge passes over one filled level for every 20 anions, which in oxides usually puts it 0.2 to 0.7 eV under the highest, and with nitrogen can put it further. Its conduction edge passes over up to as many empty levels that are spread over fewer than ten atoms.", "notes_on_the_results": {"caveats": ["The channel has next to no gap in this calculation, and any that the real one has would lower the barrier for electrons."]}, "run_times": ["r²SCAN and HSE06 on the channel's crystal in our DFT code (8 atoms): 296 s on 16 vCPUs (Intel Xeon).", "melt, quench and vibrations of the glass with PET-MAD, 6 runs (104 atoms): 889 to 1,628 s each on 4 vCPUs (Intel Xeon).", "r²SCAN relaxation of the glass in our DFT code, 6 runs (104 atoms): 188 to 490 s each on 16 vCPUs (AMD EPYC).", "levels of the glass in our DFT code, once with HSE06 and twice with dielectric-dependent PBE0, 6 runs (104 atoms): 251 to 477 s each on 16 vCPUs (AMD EPYC).", "melt and quench of the insulator on the channel with PET-MAD, 10 runs (264 atoms): 1,283 to 1,765 s each on 16 vCPUs (AMD EPYC).", "r²SCAN relaxation of the stack in our DFT code, 10 runs (264 atoms): 580 to 1,126 s each on 16 vCPUs (AMD EPYC, Intel Xeon)."]}